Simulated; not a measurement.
{"fragment": "Al(EtCp)Cl", "formula": "AlC7H9Cl", "abbreviations": {"EtCp": "ethylcyclopentadienyl, C7H9"}, "face": "NiAl(100)", "about": "Part of a network of reactions for the thermal atomic layer deposition of NiAl on itself. The slab was cut from the crystal at rev-vdW-DF2's lattice (a = 2.881 Å), and is 8.6 Å thick, with its lowest 57% of atoms held and Al outermost. In rev-vdW-DF2 its surface energy is 26% above that of the lowest face that was tried, (110), at chemical potentials midway between those of the film's equilibria with its two neighbouring solids. In rev-vdW-DF2's tests of this slab with Cl, CO and an adatom, a finer k-mesh than the energies' moved an energy of adsorption by up to 0.02 eV (1.4%), a wider cell (where the site was the same) by 0.007 eV (0.4%), and more held layers by 0.03 eV (1.9%), where the percentages are of those energies' mean size.", "method": "Plane-wave PAW DFT. rev-vdW-DF2 made the structures and vibrations, from starts that learned potentials proposed, and r²SCAN+rVV10, optB88-vdW and RPBE are single points on those structures. optB88-vdW is close kin to rev-vdW-DF2, so their agreement shows little, and RPBE has no dispersion, so it binds large fragments too weakly. A star marks what is adsorbed. Each fragment is alone in its cell on a clean face, where a film that grows is crowded and rough. Energies are electronic, with no zero-point energy unless they say so. The slab is Al48Ni36, with its lowest 48 atoms held, in a cell of 1.00 nm² by 27.5 Å, with a dipole correction. Its k-mesh is 2×2 shifted for structures and 3×3 shifted for energies, which are extrapolated from a Gaussian smearing of 0.2 eV. Each energy had a search for lower electronic states. rev-vdW-DF2's also tested for a magnet, and the other methods have spin only where it found one. Free molecules and solids were relaxed in rev-vdW-DF2 too, in cells and meshes of their own, and each method has one cutoff for them and the slab. Atoms count as bonded within 1.22 times the sum of their covalent radii plus 0.1 Å, and hollows of different stacking aren't told apart. Wavenumbers are with the slab held still, so by the reduced mass the stretch of a bond to one of its atoms is too low, by up to about half where that atom is much the lighter.", "search": "The learned potential PET-MAD relaxed 112 starts, which were made by docking it at random sites. It then tried 96 changes to the lowest. Another learned potential relaxed 144 more starts. DFT relaxed 6 of the proposed structures. Its state came from none of those searches' starts, but from a second search or a saddle's descent.", "known_errors": ["Against 9 binding energies of H, O and small molecules on Ru, Rh and Ir, derived from measurements, the mean absolute error was 0.33 eV (29% of the mean size) in rev-vdW-DF2, 0.49 (43%) in r²SCAN+rVV10, 0.33 (29%) in optB88-vdW and 0.29 (25%) in RPBE. In rev-vdW-DF2, all of them were too strong. RPBE's error is mostly that of NH₃ and two alkanes, which it binds too weakly or not at all. In rev-vdW-DF2, 7 differences between them of over 0.2 eV (0.61 on average) were 25% off, and 100% had the right sign. So rev-vdW-DF2 missed our pass mark (0.2 eV and 25%, with differences under 50% off and 85% right in sign). Trends between faces are barely tested. No measured case had a halogen, a precursor or a large ligand, or was on Mo or a compound.", "In all 26 whole reactions that were checked against tabulated enthalpies (of metal halides, carbonyls and RuO₄), all four methods put the way from the gaseous precursor to the film too far uphill, by a mean 1.6 to 1.9 eV a molecule (47% to 57% of the mean size). Their spread doesn't show this error, and how it's shared among the steps is unknown.", "A random 75 early fragments were searched again, about three times as hard and from another seed. In rev-vdW-DF2 that found a state over 0.1 eV lower (3% of a mean formation energy) in 6 of them, by at most 0.8 eV. The larger ones among them had had about 50 to 65 starts on PET-MAD, where later ones have 112."], "first_starts_that_became_something_else_on_PET-MAD": {"Al(EtCp)* + Cl*": 32}, "formation_energy_eV": {"reaction": "Al(solid) + 7 CH4(g) + HCl(g) → Al(EtCp)Cl* + 10 H2(g)", "rev-vdW-DF2": 3.29, "r²SCAN+rVV10": 4.12, "optB88-vdW": 3.02, "RPBE": 6.07, "range": "3.05 eV, 74% of their mean size (1.10 eV without RPBE)", "signs": "agree"}, "in_rev-vdW-DF2": {"bonded": "Al to 3 Al; C to 1 Al (×4); Cl to 1 Al", "bonds_to_the_slab_Å": {"Al1–Al(s)": [2.54, 3.01, 3.03], "C9–Al(s)": [2.06], "C10–Al(s)": [2.03], "C12–Al(s)": [2.06], "C16–Al(s)": [2.05], "Cl18–Al(s)": [2.37]}, "own_bonds_Å": {"C2–C6": 1.53, "C6–C9": 1.54, "C9–C10": 1.57, "C10–C12": 1.56, "Al1–C14": 1.97, "C12–C14": 1.54, "C9–C16": 1.57, "C14–C16": 1.54, "Al1–Cl18": 2.34}, "bader_charge_e": -3.15, "bader_charges_e": {"Al1": 0.93, "C2": 0.01, "C6": 0.06, "C9": -0.57, "C10": -0.63, "C12": -0.61, "C14": -0.64, "C16": -0.61, "Cl18": -0.91}, "work_function_eV": {"clean": 4.22, "with_it": 4.12}, "largest_move_of_a_slab_atom_Å": 0.15, "poses_and_their_eV_above_it_on_the_structures_mesh": [["Al to 3 Al; C to 1 Al (×4); Cl to 1 Al", 0.0], ["Al to 4 Al; C to 1 Al (×3); Cl to 1 Al", 0.37], ["Al to 4 Al; C to 1 Al (×3); Cl to 1 Al", 0.44], ["Al to 4 Al; C to 1 Al (×2); Cl to 1 Al", 0.65]], "structure_Å": "Al1 0.00 0.00 2.08; C2 5.84 -0.17 3.35; H3 5.31 0.79 3.38; H4 6.57 -0.12 2.52; H5 6.42 -0.26 4.28; C6 4.89 -1.36 3.17; H7 5.48 -2.29 3.14; H8 4.25 -1.44 4.07; C9 3.98 -1.31 1.93; C10 3.12 -2.62 1.85; H11 3.40 -3.29 2.69; C12 1.64 -2.18 1.97; H13 1.02 -2.93 2.49; C14 1.69 -0.82 2.69; H15 1.83 -0.93 3.78; C16 2.91 -0.16 2.02; H17 3.28 0.71 2.58; Cl18 0.12 2.32 2.35; Al(s) -1.53 -0.38 0.09; Al(s) 0.99 -2.00 0.02; Al(s) 0.15 2.15 -0.02; Al(s) 4.94 -1.15 0.12; Al(s) 3.38 -3.55 0.06; Al(s) 2.59 0.43 0.08"}, "doubts": ["Some of these results are doubtful; see the notes after them."], "notes_on_the_results": {"doubts": ["It has a ring that lies on the slab, and holds its Al by only one carbon, so it's well on the way to splitting.", "In DFT 1 of its 6 starts didn't stay whole, and the lowest of those became AlCl* + (EtCp)*, so this minimum may be a high and short-lived one, whose energy is no guide to how strongly the face binds it."]}, "run_times": ["a search for a fragment's poses with the learned potential PET-MAD (102 atoms): 1,562 s on 16 vCPUs (Intel Xeon).", "relaxations with a learned potential, and not DFT (102 atoms): 33 s on one shared H100.", "rev-vdW-DF2 relaxation of a slab, 7 runs (84 to 102 atoms): 53 to 1,156 s each on 16 vCPUs (AMD EPYC, Intel Xeon).", "rev-vdW-DF2 single point on a slab, with a search for lower electronic states, 3 runs (84 to 102 atoms): 37 to 380 s each on 16 vCPUs (AMD EPYC, Intel Xeon).", "r²SCAN+rVV10 single point on a slab, with a search for lower electronic states, 2 runs (84 to 102 atoms): 130 to 306 s each on 16 vCPUs (AMD EPYC, Intel Xeon).", "optB88-vdW single point on a slab, with a search for lower electronic states, 2 runs (84 to 102 atoms): 73 to 111 s each on 16 vCPUs (Intel Xeon).", "RPBE single point on a slab, with a search for lower electronic states, 2 runs (84 to 102 atoms): 36 to 44 s each on 16 vCPUs (AMD EPYC, Intel Xeon).", "rev-vdW-DF2 force constants of an adsorbate by finite differences in the DFT code, 3 runs (102 atoms): 864 to 953 s each on 16 vCPUs (AMD EPYC, Intel Xeon)."]}